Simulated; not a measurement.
{"material": "amorphous SiO₂/largely crystalline HfO₂ with an oxide layer of 75% La and 25% Sn", "family": "dipole layers between amorphous silica and largely crystalline hafnia", "design": {"dopant": "Sn", "codopant": "La", "share": 75}, "added_cations_1e14_per_cm2": {"La": 5.44, "Sn": 1.81}, "method": "Learned potentials made this structure. NEP89 quenched the two films, and PET-MAD relaxed them, and then, with every mass set to 25 u, melted the middle of the stack at 5000 K, held it at 3200 K for 4.5 ps, cooled it to 1400 K in 9 ps and then to 100 K, and relaxed it. r²SCAN at 500 eV (PAW, Γ point, dipole correction) then relaxed it for up to 12 steps, towards 0.12 eV/Å. Atoms tagged 0 stayed where the potentials put them, and those tagged 2 moved as one body. The undoped stacks' and crystalline oxides' values were calculated beforehand in the DFT code, with the same PAW files. A threshold shift is the vacuum step of a blank, which is the same stack with a layer of HfO₂, less this stack's.", "check_against_measurements": "This method missed its check: for six elements, differences between mean shifts were 0.32 V off, where 0.25 was allowed and predicting no change gives 0.44. That supports a large change's direction, and not its size. The other quantities are unchecked. No measured shift was compared for Sn.", "limits": "There is no silicon channel, gate metal or fixed charge, and the layer was put at the interface by hand. The potentials have no explicit long-range electrostatics. PET-MAD's energies favour large dipoles more than r²SCAN's do, so it probably exaggerates differences between layers. The slab's free faces can set its gap. The melt's height is fixed by an assumed volume for each oxide, which the added thickness mostly repeats.", "note": "This is one small glass. Its step scatters from glass to glass by 0.6 to 1.2 V, depending on the layer, so only the mean of many is a prediction. A state's shares are as the DFT code divides it among the atoms, and another division would give other shares.", "zero_of_the_shifts": "The blank only adds HfO₂ to HfO₂, which should shift nothing, yet its vacuum step lies 0.26 ± 0.05 V from that of the stack with no layer, for an unknown cause. So the zero of these shifts is unsure by about that much, and those from the blank were mostly more negative than the measured ones.", "threshold_shift_of_all_cells_V": {"mean": -0.511, "standard_error": 0.065, "cells": 123, "mean_from_the_stack_with_no_layer": -0.237}, "r2SCAN": {"vacuum_step_hafnia_less_silica_eV": -0.673, "slab_gap_eV": 3.436, "highest_filled_state_shares": {"O": 0.96, "Si": 0.0, "Hf": 0.04, "La": 0.0, "Sn": 0.0}, "lowest_empty_state_shares": {"O": 0.58, "Si": 0.01, "Hf": 0.09, "La": 0.1, "Sn": 0.23}, "threshold_shift_V": -0.557, "largest_force_left_eV_per_angstrom": 0.1, "dopants": {"La": {"effective_coordination_number": 5.55, "oxygen_bond_angstrom": 2.439, "share_of_its_oxygens_on_Si": 0.35, "share_of_its_oxygens_on_Hf": 0.52}, "Sn": {"effective_coordination_number": 4.94, "oxygen_bond_angstrom": 2.021, "share_of_its_oxygens_on_Si": 0.0, "share_of_its_oxygens_on_Hf": 0.8}}, "Si_O_Si_bridges": 45, "oxygens_on_one_Si": 6, "O_O_bonds": 0}, "structure_from_the_learned_potentials": {"cell_angstrom": [10.5, 10.5, 30.0], "elements": "O Si O O Si Si O O O O O Si O Si O Si O O Si O O O O Si Si O Si O Si O Si O O O Si Si O O Si O O O Si O Si O Si Si Si O O O Si Si O O O Si O O O O O O O Si O O O O O O O O O Hf Hf O O O O O O O O Hf O O O O O O O Hf O O O O O O Hf Hf O O O O Hf O Hf Hf O O O Hf Hf O O O O Hf O O O Hf O Hf O O O Hf Hf Hf O Hf O Hf O Hf Hf Hf Hf O O Hf La La Sn O O O O O O O O La O O Sn O O O La La La", "tags": "100000110010011000101101101111001010101110010001001100001110001000001010212211122222122112221212211112211111122111121221112122222222221111221111111111111111111111111", "positions_angstrom": [[8.393, 9.385, 9.92], [5.124, 1.172, 6.501], [5.323, 3.706, 8.839], [8.865, 1.651, 6.204], [7.66, 2.62, 6.723], [10.136, 1.412, 7.174], [6.9, 3.748, 12.569], [3.723, 0.24, 10.908], [8.237, 4.099, 6.471], [4.528, 6.225, 8.845], [0.104, 8.148, 12.621], [8.641, 9.618, 8.331], [7.549, 8.554, 5.48], [4.177, 2.484, 13.613], [3.334, 2.855, 12.292], [0.167, 6.698, 8.865], [8.772, 8.165, 7.629], [3.753, 8.69, 9.306], [2.872, 10.008, 9.782], [9.89, 0.076, 8.053], [9.893, 4.126, 10.494], [5.474, 1.598, 13.074], [0.75, 8.021, 8.069], [9.644, 7.116, 11.821], [1.015, 9.509, 12.242], [2.434, 0.303, 8.365], [7.28, 8.647, 10.88], [8.104, 7.503, 11.749], [2.446, 3.63, 11.23], [3.344, 4.502, 10.265], [5.025, 7.752, 8.89], [9.002, 6.321, 5.661], [6.276, 1.942, 10.591], [10.246, 2.674, 8.203], [9.565, 1.478, 12.18], [6.013, 2.256, 9.036], [0.042, 0.282, 12.666], [3.163, 4.462, 7.442], [10.465, 2.751, 9.794], [8.669, 1.554, 18.504], [8.019, 1.331, 12.548], [3.552, 1.296, 6.121], [1.809, 5.321, 7.14], [3.358, 1.532, 14.595], [9.44, 5.14, 6.689], [1.423, 5.681, 8.693], [2.34, 0.419, 6.755], [10.344, 4.329, 12.041], [8.935, 7.883, 6.021], [7.305, 10.165, 7.607], [1.499, 9.519, 10.68], [10.046, 2.941, 12.851], [4.047, 4.688, 8.834], [1.264, 8.144, 6.52], [5.156, 1.198, 8.139], [0.493, 4.634, 6.419], [6.226, 7.845, 9.953], [6.704, 2.22, 12.14], [1.516, 2.669, 10.301], [9.471, 5.82, 8.167], [0.996, 1.225, 6.349], [10.416, 8.448, 5.616], [9.704, 5.689, 12.683], [2.024, 6.709, 6.273], [6.22, 2.295, 6.011], [6.49, 9.203, 6.558], [7.465, 2.416, 8.327], [5.609, 8.139, 7.414], [10.317, 6.98, 10.383], [2.268, 9.375, 6.233], [1.45, 4.615, 12.113], [5.518, 10.246, 5.824], [4.458, 5.074, 24.47], [3.236, 1.349, 20.205], [6.943, 10.322, 22.703], [8.418, 3.323, 24.09], [6.942, 8.286, 19.001], [5.808, 6.628, 19.071], [1.738, 4.668, 15.767], [1.693, 3.32, 22.704], [4.461, 8.572, 24.467], [6.94, 3.324, 22.707], [9.665, 3.331, 22.502], [4.461, 1.572, 24.468], [2.962, 5.157, 20.866], [5.828, 5.074, 22.997], [4.418, 10.325, 22.51], [5.472, 5.017, 20.969], [2.206, 1.828, 17.122], [1.693, 6.819, 22.706], [2.018, 1.568, 24.518], [9.713, 1.575, 24.456], [4.524, 9.578, 15.377], [0.58, 5.07, 22.989], [9.978, 6.186, 15.956], [7.272, 8.574, 24.518], [2.018, 5.067, 24.519], [3.154, 6.544, 18.773], [5.766, 8.543, 20.769], [7.813, 3.791, 19.452], [1.653, 1.599, 19.047], [0.583, 8.569, 22.987], [4.414, 6.825, 22.512], [2.7, 3.556, 18.981], [3.964, 9.81, 18.231], [0.197, 3.775, 18.581], [9.151, 0.132, 17.127], [8.774, 9.033, 18.47], [5.602, 10.375, 16.85], [0.583, 1.569, 22.986], [7.274, 1.572, 24.517], [5.696, 1.715, 20.71], [5.36, 3.708, 18.744], [6.733, 2.014, 18.941], [4.198, 3.48, 20.447], [2.018, 8.571, 24.518], [6.329, 10.367, 18.978], [6.942, 6.822, 22.708], [1.696, 10.32, 22.701], [1.603, 5.261, 19.365], [10.26, 1.346, 15.987], [1.207, 10.191, 18.458], [9.711, 5.075, 24.463], [9.627, 3.405, 20.304], [9.713, 8.571, 24.458], [8.419, 6.821, 24.091], [4.413, 3.328, 22.512], [9.666, 6.824, 22.502], [7.271, 5.072, 24.52], [3.164, 3.319, 24.096], [8.419, 10.321, 24.088], [5.83, 1.572, 22.996], [9.669, 10.323, 22.502], [3.165, 10.319, 24.094], [7.476, 0.055, 16.209], [6.776, 5.099, 18.048], [0.348, 1.85, 20.62], [4.344, 6.71, 20.449], [3.165, 6.819, 24.096], [5.831, 8.573, 22.996], [4.541, 10.252, 20.24], [7.702, 4.356, 16.411], [0.243, 4.988, 20.83], [2.359, 8.495, 18.511], [4.551, 9.761, 12.862], [6.52, 5.162, 14.339], [9.696, 7.496, 17.447], [10.365, 9.012, 16.286], [6.536, 9.555, 11.92], [8.169, 6.582, 18.365], [6.136, 8.348, 17.158], [4.682, 3.776, 14.434], [5.018, 7.038, 14.134], [0.727, 7.09, 18.645], [2.691, 7.869, 16.441], [1.361, 6.609, 14.824], [5.312, 5.64, 16.558], [9.691, 1.562, 10.564], [4.664, 7.534, 16.003], [5.593, 1.806, 17.257], [3.175, 8.628, 20.377], [2.152, 9.392, 13.38], [3.731, 3.493, 16.67], [1.787, 0.098, 15.659], [10.056, 3.664, 16.347]]}, "structure_after_r2SCAN": {"cell_angstrom": [10.5, 10.5, 30.0], "elements": "O Si O O Si Si O O O O O Si O Si O Si O O Si O O O O Si Si O Si O Si O Si O O O Si Si O O Si O O O Si O Si O Si Si Si O O O Si Si O O O Si O O O O O O O Si O O O O O O O O O Hf Hf O O O O O O O O Hf O O O O O O O Hf O O O O O O Hf Hf O O O O Hf O Hf Hf O O O Hf Hf O O O O Hf O O O Hf O Hf O O O Hf Hf Hf O Hf O Hf O Hf Hf Hf Hf O O Hf La La Sn O O O O O O O O La O O Sn O O O La La La", "tags": "100000110010011000101101101111001010101110010001001100001110001000001010212211122222122112221212211112211111122111121221112122222222221111221111111111111111111111111", "positions_angstrom": [[8.428, 9.364, 9.913], [5.124, 1.172, 6.501], [5.323, 3.706, 8.839], [8.865, 1.651, 6.204], [7.66, 2.62, 6.723], [10.136, 1.412, 7.174], [6.95, 3.85, 12.458], [3.704, 0.297, 10.823], [8.237, 4.099, 6.471], [4.528, 6.225, 8.845], [-0.052, 8.317, 12.511], [8.641, 9.618, 8.331], [7.549, 8.554, 5.48], [4.166, 2.666, 13.514], [3.195, 2.741, 12.224], [0.167, 6.698, 8.865], [8.772, 8.165, 7.629], [3.753, 8.69, 9.306], [2.857, 10.014, 9.747], [9.89, 0.076, 8.053], [9.861, 4.193, 10.452], [5.444, 1.736, 13.05], [0.75, 8.021, 8.069], [9.589, 7.171, 11.769], [0.956, 9.609, 12.147], [2.434, 0.303, 8.365], [7.286, 8.68, 10.866], [8.031, 7.46, 11.702], [2.404, 3.626, 11.176], [3.364, 4.488, 10.263], [5.025, 7.752, 8.89], [9.002, 6.321, 5.661], [6.289, 1.95, 10.588], [10.246, 2.674, 8.203], [9.537, 1.592, 12.213], [6.013, 2.256, 9.036], [0.089, 0.426, 12.633], [3.163, 4.462, 7.442], [10.408, 2.791, 9.79], [8.417, 1.96, 17.772], [8.004, 1.422, 12.606], [3.552, 1.296, 6.121], [1.809, 5.321, 7.14], [3.384, 1.924, 14.699], [9.44, 5.14, 6.689], [1.423, 5.681, 8.693], [2.34, 0.419, 6.755], [10.349, 4.419, 11.984], [8.935, 7.883, 6.021], [7.305, 10.165, 7.607], [1.458, 9.562, 10.602], [10.044, 3.063, 12.827], [4.047, 4.688, 8.834], [1.264, 8.144, 6.52], [5.156, 1.198, 8.139], [0.493, 4.634, 6.419], [6.194, 7.896, 9.973], [6.708, 2.309, 12.132], [1.468, 2.694, 10.235], [9.471, 5.82, 8.167], [0.996, 1.225, 6.349], [10.416, 8.448, 5.616], [9.736, 5.781, 12.65], [2.024, 6.709, 6.273], [6.22, 2.295, 6.011], [6.49, 9.203, 6.558], [7.465, 2.416, 8.327], [5.609, 8.139, 7.414], [10.308, 7.008, 10.365], [2.268, 9.375, 6.233], [1.449, 4.676, 12.006], [5.518, 10.246, 5.824], [4.229, 5.572, 24.072], [2.993, 1.806, 19.768], [6.714, 10.821, 22.304], [8.189, 3.822, 23.691], [6.738, 8.731, 18.648], [5.58, 7.1, 18.674], [1.565, 5.123, 15.541], [1.464, 3.818, 22.305], [4.232, 9.07, 24.068], [6.711, 3.823, 22.308], [9.436, 3.83, 22.104], [4.232, 2.071, 24.068], [2.768, 5.613, 20.471], [5.599, 5.572, 22.598], [4.189, 10.824, 22.111], [5.284, 5.487, 20.554], [1.626, 2.446, 16.712], [1.464, 7.318, 22.307], [1.789, 2.066, 24.118], [9.484, 2.074, 24.057], [4.292, 9.89, 15.037], [0.35, 5.569, 22.59], [9.667, 6.524, 15.676], [7.043, 9.073, 24.119], [1.788, 5.566, 24.12], [2.944, 7.014, 18.407], [5.544, 9.03, 20.381], [7.631, 4.157, 19.08], [1.35, 2.098, 18.674], [0.354, 9.068, 22.588], [4.185, 7.324, 22.113], [2.514, 3.995, 18.604], [3.735, 10.295, 17.825], [0.008, 4.18, 18.271], [8.862, 0.468, 16.5], [8.532, 9.477, 17.971], [5.376, 10.797, 16.426], [0.354, 2.068, 22.587], [7.044, 2.071, 24.118], [5.479, 2.166, 20.299], [5.175, 4.109, 18.348], [6.557, 2.42, 18.474], [4.022, 3.922, 20.045], [1.789, 9.07, 24.119], [6.123, 10.816, 18.554], [6.713, 7.321, 22.309], [1.466, 10.819, 22.302], [1.424, 5.712, 18.983], [9.995, 1.612, 15.342], [1.008, 10.68, 18.026], [9.482, 5.574, 24.064], [9.417, 3.935, 19.981], [9.484, 9.07, 24.059], [8.19, 7.32, 23.692], [4.184, 3.827, 22.113], [9.437, 7.323, 22.103], [7.042, 5.571, 24.122], [2.934, 3.818, 23.697], [8.19, 10.82, 23.689], [5.601, 2.071, 22.597], [9.44, 10.822, 22.103], [2.936, 10.818, 23.695], [7.184, 0.326, 15.605], [6.585, 5.522, 17.736], [0.066, 2.318, 20.257], [4.133, 7.18, 20.059], [2.936, 7.318, 23.697], [5.602, 9.072, 22.596], [4.32, 10.747, 19.832], [7.491, 4.757, 16.12], [0.045, 5.508, 20.445], [2.141, 8.969, 18.156], [4.566, 9.745, 12.686], [6.439, 5.473, 14.068], [9.46, 7.874, 17.119], [10.22, 9.302, 15.87], [6.646, 9.651, 11.904], [7.968, 7.003, 18.129], [5.934, 8.773, 16.805], [4.586, 4.109, 14.082], [4.962, 7.436, 13.841], [0.518, 7.552, 18.295], [2.53, 8.299, 16.154], [1.084, 7.125, 14.658], [5.112, 6.022, 16.226], [9.612, 1.639, 10.585], [4.483, 7.885, 15.71], [5.439, 2.231, 16.818], [2.958, 9.114, 19.99], [2.084, 9.415, 13.271], [3.498, 3.912, 16.322], [1.589, 0.496, 15.362], [9.98, 3.913, 16.015]]}, "run_times": ["melt and quench of 2 cells with the learned potential PET-MAD, 64 runs (165 atoms): 2,073 to 5,273 s each on 4 vCPUs (AMD EPYC, Intel Xeon).", "r²SCAN relaxation, 128 runs (165 atoms): 131 to 2,076 s each on 16 vCPUs (AMD EPYC, Intel Xeon).", "HSE06 single point, 4 runs (165 atoms): 405 to 463 s each on 16 vCPUs (AMD EPYC)."]}